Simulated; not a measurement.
{"formula": "Cs2PdAs2", "space_group": "Cmcm", "property": "relaxed structure and formation energy", "method": {"name": "r²SCAN+rVV10", "program": "dft", "known_error": "On compounds with a large volume per atom in our tests, it missed measured formation enthalpies by 0.06 eV per atom and volumes by 1.7% on average. Its competing phases and elements may have used one too. Put on one zero, their energies agreed within 0.13 meV per atom in nine of ten, but about one magnetic run in fifty ended in another state."}, "notes": ["A learned potential took the relaxation's first steps, and DFT finished it. No distortion of lower symmetry was looked for, except any that an order of spins or orbitals brings, so the crystal may be unstable against one.", "The hull is built from a list of measured and predicted phases of these elements, in the same method. Most of those were relaxed by a learned potential and then loosely by DFT, which in a few left the potential's cell as it was.", "In our tests the cohesive energies of 22 transition metals missed by 0.4 eV per atom on average, and a compound carries its elements' errors in proportion.", "A label such as Cs1 counts that element's sites, in the structure's order.", "The formation energy is relative to bcc Cs, fcc Pd (ferromagnetic in r²SCAN+rVV10, unlike the real metal; the moments lower that metal by about 10 meV per Pd atom) and grey As.", "Our list of phases has no other structure of this formula, so none was compared."], "caution": "Some of these results are doubtful; see the notes after them.", "structure": {"cell": {"a": 6.997, "b": 14.956, "c": 6.332}, "sites": [["Cs", "4c", 0, 0.2081, 0.25], ["Cs", "4c", 0, 0.5893, 0.25], ["Pd", "4a", 0, 0, 0], ["As", "8g", 0.1714, 0.8979, 0.25]], "relaxed_in": "r²SCAN+rVV10", "before_relaxation": {"source": "a calculated one from the Materials Project", "space_group": "Cmcm", "cell": {"a": 7.088, "b": 15.244, "c": 6.382}, "sites": [["Cs", "4c", 0, 0.2082, 0.25], ["Cs", "4c", 0, 0.5862, 0.25], ["Pd", "4a", 0, 0, 0], ["As", "8g", 0.1694, 0.8996, 0.25]]}}, "values": {"formation_energy_eV_per_atom": -0.656, "energy_above_hull_meV_per_atom": 0, "cohesive_energy_eV_per_atom": 3.08, "band_gap_eV": 0.98, "gap_is_direct": false, "least_direct_gap_eV": 1.08, "density_g_per_cm3": 5.23, "volume_Å3_per_atom": 33.13, "magnetic_order": "none", "dimensions_of_bonding": 3, "is_polar": false, "nearest_neighbours_Å": {"As–As": 2.4, "Pd–As": 2.51, "Cs–Pd": 3.49, "Cs–As": 3.65}, "neighbours": {"Cs1": "2 Pd at 3.49 Å, 6 As (2 at 3.65 and 4 at 3.74 Å) and 4 Cs (2 at 3.92 and 2 at 4.38 Å)", "Cs2": "6 As (2 at 3.67 and 4 at 3.92 Å), 6 Cs (2 at 3.92, 2 at 4.14 and 2 at 4.38 Å) and 4 Pd at 4.07 Å", "Pd": "4 As at 2.51 Å, 2 Pd at 3.17 Å and 2 Cs at 3.49 Å", "As": "1 As at 2.40 Å, 2 Pd at 2.51 Å and 6 Cs at 3.65 to 3.92 Å"}, "lowest_mixture_of_other_formulas": [{"formula": "Cs5As4", "space_group": "C2/m", "share_of_atoms": 0.45, "formation_energy_eV_per_atom": -0.624, "structure_is_by_analogy": true}, {"formula": "CsPdAs", "space_group": "P2_1/c", "share_of_atoms": 0.3, "formation_energy_eV_per_atom": -0.548, "structure_is_from": "Alexandria"}, {"formula": "CsPd2As2", "space_group": "C2/m", "share_of_atoms": 0.25, "formation_energy_eV_per_atom": -0.551, "structure_is_from": "OQMD"}], "energy_above_that_mixture_meV_per_atom": -73}, "notes_on_the_results": {"notes": ["Through its 4 As, Pd shares edges with 2 Pd. That count leaves out Cs.", "The relaxed crystal is itself among the listed phases, one from the Materials Project, and the Materials Project or the COD lists a sample in its space group.", "No moments survive from a start with parallel spins.", "The band gap is indirect, from Γ to a point near k = (0.57, 0.07, 0.29). The least direct gap lies at Γ. Here k is in the reciprocal axes of the conventional cell.", "At its size, the gap in r²SCAN+rVV10 is typically 20 to 40% too narrow, by our tests, and can be under half the real one."]}, "run_times": {"relaxation_and_ground_state": ["r²SCAN+rVV10 single point, 2 runs (10 atoms): 14 s (36 k-points, spin-polarised) and 14 s (120 k-points) on 4 vCPUs (AMD EPYC).", "r²SCAN+rVV10 relaxation (10 atoms, 36 k-points, 5 steps): 15 s on 4 vCPUs (AMD EPYC).", "r²SCAN+rVV10 single point with band energies (10 atoms, 36 k-points, bands at 52 k-points): 6 s on 16 vCPUs (AMD EPYC).", "r²SCAN+rVV10 single point with band energies, 2 runs (10 atoms, 36 k-points): 11 s (bands at 15 k-points) and 12 s (bands at 26 k-points) on 4 vCPUs (AMD EPYC).", "Together these used 6.0 vCPU-minutes."]}}